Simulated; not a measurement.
{"formula": "PbICl", "space_group": "Pnma", "property": "infrared spectrum", "method": {"name": "r²SCAN+rVV10, from the harmonic vibrations at Γ and the Born charges, with the response to a field in r²SCAN", "program": "dft", "known_error": "In our tests of r²SCAN on 200 measured infrared and Raman lines of 41 crystals, half of the frequencies were within 1.6% and nine in ten within 7%, soft ones worst, but no intensity was compared with a measurement."}, "notes": ["By symmetry, the optical modes are 6Ag + 3B1g + 6B2g + 3B3g, seen in Raman spectra alone; 5B1u + 2B2u + 5B3u, seen in infrared spectra alone; and 3Au, seen in neither.", "The lines are at their harmonic, transverse frequencies. Stability away from Γ wasn't calculated. Intensities are areas, averaged over directions and for a mole of the formula as it's written. A relative one has the largest as 100, and is null where symmetry forbids the line. Brackets give the direction of the field that is absorbed. Only the main shares of the kinetic energy are given.", "The values leave out spin–orbit coupling.", "The remaining notes are on the crystal's structure and ground state.", "Without spin–orbit coupling, the gap in r²SCAN+rVV10 of a halide of Tl or Pb is typically about 10% too narrow.", "With spin–orbit coupling a gap in r²SCAN+rVV10 is usually too narrow, so it needn't be nearer the real one than the gap without."], "caution": "Some of these results are doubtful; see the notes after them.", "structure": {"cell": {"a": 8.177, "b": 4.59, "c": 9.634}, "sites": [["Pb", "4c", 0.2069, 0.25, 0.1237], ["I", "4c", 0.4689, 0.25, 0.8304], ["Cl", "4c", 0.3598, 0.25, 0.4405]], "relaxed_in": "r²SCAN+rVV10", "starting_structure": "a calculated one from the Materials Project"}, "values": {"infrared_active_lines": 12, "strongest_line_cm-1": 32, "its_intensity_km_per_mol": 186, "total_intensity_km_per_mol": 733, "highest_polar_longitudinal_frequency_cm-1": 205, "lines": [{"frequency_cm-1": 14, "symmetry": "Ag", "relative_intensity": null, "raman_active": true, "kinetic_energy": "Pb 98%"}, {"frequency_cm-1": 17, "symmetry": "B1g", "relative_intensity": null, "raman_active": true, "kinetic_energy": "Pb 100%"}, {"frequency_cm-1": 29, "symmetry": "Au", "relative_intensity": null, "raman_active": false, "kinetic_energy": "Pb 99%"}, {"frequency_cm-1": 31, "symmetry": "B3g", "relative_intensity": null, "raman_active": true, "kinetic_energy": "Pb 99%"}, {"frequency_cm-1": 32, "symmetry": "B2u (∥ b)", "relative_intensity": 100, "raman_active": false, "kinetic_energy": "I 52%, Pb 43%"}, {"frequency_cm-1": 36, "symmetry": "B1u (∥ c)", "relative_intensity": 36, "raman_active": false, "kinetic_energy": "Pb 67%, I 30%"}, {"frequency_cm-1": 43, "symmetry": "B3u (∥ a)", "relative_intensity": 57, "raman_active": false, "kinetic_energy": "I 49%, Pb 46%"}, {"frequency_cm-1": 52, "symmetry": "B3u (∥ a)", "relative_intensity": 16, "raman_active": false, "kinetic_energy": "I 47%, Pb 45%"}, {"frequency_cm-1": 56, "symmetry": "Ag", "relative_intensity": null, "raman_active": true, "kinetic_energy": "Pb 87%"}, {"frequency_cm-1": 57, "symmetry": "B1u (∥ c)", "relative_intensity": 32, "raman_active": false, "kinetic_energy": "Pb 70%, I 25%"}, {"frequency_cm-1": 62, "symmetry": "B2g", "relative_intensity": null, "raman_active": true, "kinetic_energy": "Pb 64%, I 33%"}, {"frequency_cm-1": 63, "symmetry": "Ag", "relative_intensity": null, "raman_active": true, "kinetic_energy": "I 87%"}, {"frequency_cm-1": 68, "symmetry": "Au", "relative_intensity": null, "raman_active": false, "kinetic_energy": "I 100%"}, {"frequency_cm-1": 69, "symmetry": "B2g", "relative_intensity": null, "raman_active": true, "kinetic_energy": "I 78%, Pb 20%"}, {"frequency_cm-1": 70, "symmetry": "B1u (∥ c)", "relative_intensity": 0, "raman_active": false, "kinetic_energy": "I 87%"}, {"frequency_cm-1": 71, "symmetry": "B3u (∥ a)", "relative_intensity": 1, "raman_active": false, "kinetic_energy": "I 56%, Pb 44%"}, {"frequency_cm-1": 73, "symmetry": "B1g", "relative_intensity": null, "raman_active": true, "kinetic_energy": "I 100%"}, {"frequency_cm-1": 81, "symmetry": "B3g", "relative_intensity": null, "raman_active": true, "kinetic_energy": "I 99%"}, {"frequency_cm-1": 84, "symmetry": "Ag", "relative_intensity": null, "raman_active": true, "kinetic_energy": "I 97%"}, {"frequency_cm-1": 85, "symmetry": "B2g", "relative_intensity": null, "raman_active": true, "kinetic_energy": "Pb 98%"}, {"frequency_cm-1": 98, "symmetry": "B2g", "relative_intensity": null, "raman_active": true, "kinetic_energy": "I 82%, Pb 18%"}, {"frequency_cm-1": 138, "symmetry": "Au", "relative_intensity": null, "raman_active": false, "kinetic_energy": "Cl 99%"}, {"frequency_cm-1": 141, "symmetry": "B3u (∥ a)", "relative_intensity": 31, "raman_active": false, "kinetic_energy": "Cl 88%"}, {"frequency_cm-1": 143, "symmetry": "B1u (∥ c)", "relative_intensity": 28, "raman_active": false, "kinetic_energy": "Cl 85%"}, {"frequency_cm-1": 144, "symmetry": "B2u (∥ b)", "relative_intensity": 48, "raman_active": false, "kinetic_energy": "Cl 85%"}, {"frequency_cm-1": 149, "symmetry": "Ag", "relative_intensity": null, "raman_active": true, "kinetic_energy": "Cl 99%"}, {"frequency_cm-1": 160, "symmetry": "B2g", "relative_intensity": null, "raman_active": true, "kinetic_energy": "Cl 94%"}, {"frequency_cm-1": 167, "symmetry": "B1u (∥ c)", "relative_intensity": 22, "raman_active": false, "kinetic_energy": "Cl 88%"}, {"frequency_cm-1": 175, "symmetry": "B1g", "relative_intensity": null, "raman_active": true, "kinetic_energy": "Cl 99%"}, {"frequency_cm-1": 177, "symmetry": "B3g", "relative_intensity": null, "raman_active": true, "kinetic_energy": "Cl 99%"}, {"frequency_cm-1": 179, "symmetry": "Ag", "relative_intensity": null, "raman_active": true, "kinetic_energy": "Cl 97%"}, {"frequency_cm-1": 183, "symmetry": "B2g", "relative_intensity": null, "raman_active": true, "kinetic_energy": "Cl 99%"}, {"frequency_cm-1": 187, "symmetry": "B3u (∥ a)", "relative_intensity": 21, "raman_active": false, "kinetic_energy": "Cl 90%"}]}, "ground_state": {"method": "r²SCAN+rVV10", "program": "dft", "energy_above_hull_meV_per_atom": 0, "magnetic_order": "none"}, "notes_on_the_results": {"notes": ["The Born charges, as means over directions and each element's atoms, are 4.17 for Pb, −2.03 for I and −2.14 for Cl. A line's dipole needn't follow from the mean Born charges, since their principal values run from −2.30 to −1.49 for I and from −2.49 to −1.69 for Cl.", "The lowest vibration at Γ, at 14 cm⁻¹, is too near zero to tell whether the crystal would distort.", "The remaining notes are on the crystal's structure and ground state.", "Learned potentials relaxed some other structures of this formula and put them higher, and DFT didn't calculate them, so one may still be lower."]}, "run_times": {"this_property": ["r²SCAN+rVV10 finite-difference Γ-point phonons with their ground state (12 atoms, 45 k-points): 70 s on 16 vCPUs (Intel Xeon).", "r²SCAN DFPT permittivity and Born charges with their ground state (12 atoms, 45 k-points, further k-points of its own for the field's response): 21 s on 16 vCPUs (AMD EPYC).", "Together these used 24 vCPU-minutes."]}}